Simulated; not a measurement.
{"formula": "C32H22F2N6NiS4", "space_group": "P-1", "property": "band gap", "method": {"name": "HSE06, without phonons or spin–orbit coupling, but for the values that name the coupling", "program": "dft", "known_error": ""}, "notes": ["If this gap lies between the filled and the empty d levels of Ni, HSE06 may overstate it, since in pyrite it sets such levels over 1 eV farther apart than GW does (Zhang and Jiang, 2021, Front. Chem. 9, 747972).", "Coordinates of k are in the reciprocal axes of the conventional cell."], "structure": {"cell": {"a": 6.839, "b": 8.848, "c": 13.006, "alpha": 72.15, "beta": 76.33, "gamma": 84.18}, "sites": [["Ni", "1a", 0, 0, 0], ["C", "2i", 0.0133, 0.7332, 0.4405], ["C", "2i", 0.0363, 0.4268, 0.7053], ["C", "2i", 0.1462, 0.6411, 0.2807], ["C", "2i", 0.1697, 0.335, 0.5438], ["C", "2i", 0.1894, 0.4147, 0.6171], ["C", "2i", 0.1723, 0.7211, 0.3532], ["C", "2i", 0.1875, 0.8283, 0.8654], ["C", "2i", 0.2288, 0.2356, 0.2696], ["C", "2i", 0.2655, 0.7364, 0.7933], ["C", "2i", 0.2594, 0.2823, 0.1548], ["C", "2i", 0.2699, 0.0805, 0.3253], ["C", "2i", 0.2857, 0.8057, 0.6787], ["C", "2i", 0.3299, 0.577, 0.8321], ["C", "2i", 0.33, 0.1707, 0.0983], ["C", "2i", 0.3669, 0.0163, 0.1577], ["C", "2i", 0.3652, 0.8048, 0.3308], ["N", "2i", 0.2978, 0.8663, 0.5846], ["N", "2i", 0.3385, 0.9746, 0.2686], ["N", "2i", 0.3863, 0.4459, 0.8622], ["H", "2i", 0.0347, 0.7954, 0.4969], ["H", "2i", 0.0611, 0.4863, 0.7622], ["H", "2i", 0.1753, 0.3192, 0.3164], ["H", "2i", 0.2305, 0.4044, 0.109], ["H", "2i", 0.2695, 0.6316, 0.2127], ["H", "2i", 0.2956, 0.3281, 0.4766], ["H", "2i", 0.255, 0.0358, 0.4141], ["H", "2i", 0.354, 0.2043, 0.0092], ["H", "2i", 0.4079, 0.8034, 0.4067], ["H", "2i", 0.4185, 0.922, 0.12], ["H", "2i", 0.488, 0.755, 0.2795], ["S", "2i", 0.1275, 0.0272, 0.8243], ["S", "2i", 0.1294, 0.7601, 0.0067], ["F", "2i", 0.365, 0.4838, 0.602]], "relaxed_in": "r²SCAN+rVV10", "starting_structure": "a measured one from the Crystallography Open Database"}, "values": {"band_gap_eV": 2.69, "gap_type": "indirect, but nearly direct", "valence_top_at": "zone-boundary point k = (0, 0.5, 0.5)", "conduction_bottom_at": "zone-boundary point k = (0, 0, 0.5)", "least_direct_gap_eV": 2.72, "least_direct_gap_at": "zone-boundary point k = (0, 0, 0.5)", "band_gap_with_spin_orbit_eV": 2.68}, "ground_state": {"method": "r²SCAN+rVV10", "program": "dft", "energy_above_hull_meV_per_atom": 310, "band_gap_eV": 1.4, "magnetic_order": "none"}, "notes_on_the_results": {"notes": ["The gap with spin–orbit coupling is HSE06's, less the 0.01 eV that the coupling takes from the gap in r²SCAN on this structure.", "The remaining notes are on the crystal's structure and ground state.", "Its volume ends 6% smaller than in the measured structure from which it began. The calculation leaves out thermal and zero-point expansion."]}, "run_times": {"this_property": ["HSE06 single point with band energies (67 atoms, 12 k-points, bands at 6 k-points): 61 s on 32 vCPUs (Intel Xeon).", "r²SCAN single point, 2 runs (67 atoms): 12 s (18 k-points) and 29 s (72 k-points) on 16 vCPUs (AMD EPYC).", "r²SCAN single point with band energies, 2 runs (67 atoms, 18 k-points): 26 s (bands at 47 k-points) and 48 s (bands at 87 k-points) on 16 vCPUs (AMD EPYC).", "r²SCAN+SOC single point with band energies (67 atoms, 18 k-points, with a search for the band edges over many further k-points): 30 s on 16 vCPUs (AMD EPYC).", "Together these used 71 vCPU-minutes.", "Of these, the runs added for a study of the band edges with spin–orbit coupling (methods run: r²SCAN, r²SCAN+SOC) used 39 vCPU-minutes.", "A calculation may also rest on runs that weren't added for it."]}}